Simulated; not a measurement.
{"formula": "GdAlO3", "space_group": "Pnma", "property": "relaxed structure and ground state", "method": {"name": "AM05", "program": "VASP 6.6.1", "in_general": "The crystal is relaxed with density functional theory in VASP, a plane-wave PAW code, using AM05, a GGA functional, with spin. DFT starts from a learned potential's guess (PET-MAD or PET-OMat) where that lies near the starting structure, and from the starting structure too where the guess goes far. A few collinear magnetic orders are tried wherever a moment survives, and the relaxation keeps the starting symmetry unless such an order lowers it. All this is at 0 K, for perfectly ordered crystals, without zero-point energy, spin–orbit coupling, a Hubbard U or long-range dispersion forces. VASP gives the energies, forces and stresses, and our own optimiser moves the atoms and the cell, with the stress corrected for the finite cutoff."}, "values": {"volume_Å3_per_atom": 10.34, "density_g_per_cm3": 7.46, "band_gap_eV": 3.36, "least_direct_gap_eV": 3.36, "magnetic_order": "antiferromagnetic", "net_spin_moment_μB_per_formula_unit": 0.0, "largest_atomic_spin_moment_μB": 6.79}, "structure": {"cell": {"a": 5.318, "b": 7.434, "c": 5.23}, "sites": [["Gd", "4c", 0.0444, 0.25, 0.4895], ["Al", "4a", 0, 0, 0], ["O", "4c", 0.4826, 0.25, 0.5782], ["O", "8d", 0.2119, 0.5416, 0.7124]], "relaxed_in": "AM05", "starting_structure": "a measured one from the Crystallography Open Database", "before_relaxation": {"space_group": "Pnma", "cell": {"a": 5.305, "b": 7.449, "c": 5.254}, "sites": [["Gd", "4c", 0.0378, 0.25, 0.4919], ["Al", "4a", 0, 0, 0], ["O", "4c", 0.4861, 0.25, 0.5721], ["O", "8d", 0.215, 0.5382, 0.7153]]}}, "measured": ["Measured at 295 K: a = 5.305 Å, b = 7.449 Å and c = 5.254 Å (Acta Crystallographica C, 2004; COD 2014561). The relaxed volume is 0.4% smaller. In the measured cell, the relaxed fractional coordinates put every atom within 0.04 Å of its measured place."], "notes_on_the_results": {"notes": ["Relaxed GdAlO₃: space group Pnma, 20 atoms in the primitive cell, 10.34 Å³ per atom, 7.46 g/cm³", "Neighbours: Gd has 8 O at 2.28 to 2.62 Å [2 more O at 2.99 to 3.02 Å]. Al has 6 O (2 at 1.90, 2 at 1.91 and 2 at 1.92 Å) [AlO₆ octahedron]. O1 has 2 Al at 1.91 Å (155° apart) and 2 Gd at 2.28 and 2.38 Å. O2 has 2 Al at 1.90 and 1.92 Å (155° apart) and 3 Gd (1 at 2.32, 1 at 2.49 and 1 at 2.62 Å). The shortest Gd–Al distance is 3.05 Å, Gd–Gd 3.65 Å and Al–Al 3.72 Å.", "Elemental O couldn't be calculated in AM05, so there is no formation energy.", "Magnetism: antiferromagnetic, with no net moment. Spins are opposed in all of the Gd–Gd pairs at 3.65 Å and in all at 3.75 Å. The spins form alternating (110) layers, 2.2 Å apart. The pairs that O bridges at over 140° are Gd–O–Gd at 5.04 to 5.32 Å (160 to 165°), all parallel. The moments within atomic spheres, whose radii are about 0.4 of each atom's shortest bond and so grow with it, are Gd ±6.79 μB.", "This is the lowest state found from 13 collinear starts. On the structure relaxed from parallel spins, rougher runs with fewer k-points give the states these energies in meV per Gd, by the share of Gd–Gd pairs that are opposed: this order (all at 3.65 Å, all at 3.75 Å, none at 5.04 Å, none at 5.23 Å and none at 5.32 Å), −4.0; all at 3.65 Å, half at 3.75 Å, half at 5.04 Å, none at 5.23 Å and none at 5.32 Å, −3.4; all at 3.65 Å, half at 3.75 Å, half at 5.04 Å, all at 5.23 Å and none at 5.32 Å, −3.2; half at 3.65 Å, half at 3.75 Å, half at 5.04 Å, none at 5.23 Å and all at 5.32 Å, −3.1; parallel, 0. With the full k-points, and relaxed only where that promised a gain, this state lies 4.0 meV per Gd below parallel spins. This order promised next to none, so its structure is the one to which the parallel start relaxed. The list leaves out further states, from −2.9 up.", "Band gap (AM05): 3.36 eV, direct, at Γ. The conduction bands are as low at the zone-boundary point k = (0.5, 0, 0), to within 0.01 eV. Here k is in the reciprocal axes of the conventional cell."]}, "run_times": {"this_calculation": ["VASP, AM05 single point, 19 runs (spin-polarised): from 51 s (20 atoms, 24 k-points, light settings) to 6.2 min (40 atoms, 16 k-points, light settings) on 32 vCPUs, summing to 60 min.", "The learned potential PET-OMat, finite-difference Hessian to precondition DFT's relaxation (20 atoms): 9 s on 4 vCPUs (AMD EPYC).", "VASP, AM05 relaxation (20 atoms, 24 k-points, spin-polarised, 3 steps): 2.5 min on 32 vCPUs (Intel Xeon).", "VASP, AM05 single point with band energies (20 atoms, 96 k-points, bands at 113 k-points, spin-polarised): 5.0 min on 32 vCPUs (AMD EPYC).", "Together these used 36 vCPU-hours."]}}